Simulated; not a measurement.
{"formula": "MgSnP2O7", "space_group": "P-1", "property": "electric field gradients and quadrupole couplings", "method": {"name": "r²SCAN", "program": "dft", "known_error": "In our tests on 74 crystals, 83 quadrupole couplings of various elements lay typically 10% from the measured ones, and within 25% four times in five, though small ones can be far off."}, "notes": ["The gradients are for atoms at rest. Vzz is the tensor's principal value of largest size. A coupling is the size of eQVzz/h, for the isotope's tabulated quadrupole moment Q (Stone, IAEA, INDC(NDS)-0833, 2021). A site's number counts its element's sites in the structure's order.", "Spin–orbit coupling is left out, which can move the gradients at and beside Sn. In our tests it moved some heavy elements' by next to nothing, and Bi's in Bi₂Se₃ by over half.", "The remaining notes are on the crystal's structure and ground state.", "The gap in r²SCAN is typically 20 to 30% too narrow, by our tests."], "caution": "Some of these results are doubtful; see the notes after them.", "structure": {"cell": {"a": 6.599, "b": 6.617, "c": 6.854, "alpha": 83.24, "beta": 87.95, "gamma": 65.54}, "sites": [["Mg", "2i", 0.1779, 0.3839, 0.1766], ["Sn", "2i", 0.3912, 0.7449, 0.3476], ["P", "2i", 0.1637, 0.1747, 0.635], ["P", "2i", 0.2616, 0.7558, 0.8855], ["O", "2i", 0.0621, 0.6371, 0.3425], ["O", "2i", 0.1221, 0.6182, 0.9149], ["O", "2i", 0.136, 0.9456, 0.7075], ["O", "2i", 0.2354, 0.1528, 0.4208], ["O", "2i", 0.2574, 0.8765, 0.0618], ["O", "2i", 0.3373, 0.1798, 0.7713], ["O", "2i", 0.5011, 0.3748, 0.1825]], "relaxed_in": "r²SCAN", "starting_structure": "a calculated one from the Alexandria database"}, "values": {"sites": {"Mg": {"Vzz_1e21_V_per_m2": 1.19, "asymmetry": 0.34, "Vzz_axis": "towards a neighbouring O", "isotope": "25Mg", "quadrupole_coupling_size_MHz": 5.73, "highest_NQR_line_MHz": 1.68}, "Sn": {"Vzz_1e21_V_per_m2": -21.9, "asymmetry": 0.85}, "P1": {"Vzz_1e21_V_per_m2": 5.54, "asymmetry": 0.11}, "P2": {"Vzz_1e21_V_per_m2": 5.09, "asymmetry": 0.14}, "O1": {"Vzz_1e21_V_per_m2": 8.86, "asymmetry": 0.35, "isotope": "17O", "quadrupole_coupling_size_MHz": 5.49, "highest_NQR_line_MHz": 1.61}, "O2": {"Vzz_1e21_V_per_m2": 9.95, "asymmetry": 0.38, "isotope": "17O", "quadrupole_coupling_size_MHz": 6.16, "highest_NQR_line_MHz": 1.8}, "O3": {"Vzz_1e21_V_per_m2": 13.3, "asymmetry": 0.46, "isotope": "17O", "quadrupole_coupling_size_MHz": 8.26, "highest_NQR_line_MHz": 2.38}, "O4": {"Vzz_1e21_V_per_m2": 9.21, "asymmetry": 0.41, "isotope": "17O", "quadrupole_coupling_size_MHz": 5.7, "highest_NQR_line_MHz": 1.66}, "O5": {"Vzz_1e21_V_per_m2": 10.2, "asymmetry": 0.58, "isotope": "17O", "quadrupole_coupling_size_MHz": 6.3, "highest_NQR_line_MHz": 1.79}, "O6": {"Vzz_1e21_V_per_m2": 8.35, "asymmetry": 0.4, "isotope": "17O", "quadrupole_coupling_size_MHz": 5.17, "highest_NQR_line_MHz": 1.51}, "O7": {"Vzz_1e21_V_per_m2": 9.4, "asymmetry": 0.44, "isotope": "17O", "quadrupole_coupling_size_MHz": 5.82, "highest_NQR_line_MHz": 1.69}}}, "ground_state": {"method": "r²SCAN", "program": "dft", "energy_above_hull_meV_per_atom": 53, "magnetic_order": "none"}, "notes_on_the_results": {"notes": ["Where the asymmetry is near 1, Vzz's sign and axis say little.", "The remaining notes are on the crystal's structure and ground state.", "Another structure of this formula, one from the Materials Project in space group P2_1/c, lies 17 meV per atom below the crystal."]}, "run_times": {"this_property": ["r²SCAN single point with electric field gradients (22 atoms, 180 k-points): 20 s on 16 vCPUs (Intel Xeon)."]}}